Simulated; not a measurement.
{"fragment": "CH3C(CH)CH3", "formula": "C4H7", "face": "Ni(111)", "about": "Part of a network of reactions for the thermal atomic layer deposition of Ni on itself. The slab was cut from the crystal at rev-vdW-DF2's lattice (a = 3.497 Å), and is 6.1 Å thick, with its lowest 50% of atoms held. It's a magnet in rev-vdW-DF2, with up to 0.7 μB on an atom, and the learned potentials that proposed its structures take no spin. In rev-vdW-DF2's tests of this slab with Cl, CO and an adatom, a finer k-mesh than the energies' moved an energy of adsorption by up to 0.01 eV (0.8%), a wider cell (where the site was the same) by 0.007 eV (0.4%), and more held layers by 0.01 eV (0.6%), where the percentages are of those energies' mean size. r²SCAN+rVV10 makes the clean slab a stronger magnet than rev-vdW-DF2 does (0.81 μB an atom against 0.65), and can stand apart on it: counted from CH₄ and H₂, it puts a C atom 0.48 eV higher, against at most 0.13 on the pure metals without spin.", "method": "Plane-wave PAW DFT. rev-vdW-DF2 made the structures and vibrations, from starts that learned potentials proposed, and r²SCAN+rVV10, optB88-vdW and RPBE are single points on those structures. optB88-vdW is close kin to rev-vdW-DF2, so their agreement shows little, and RPBE has no dispersion, so it binds large fragments too weakly. A star marks what is adsorbed. Each fragment is alone in its cell on a clean face, where a film that grows is crowded and rough. Energies are electronic, with no zero-point energy unless they say so. The slab is Ni64, with its lowest 32 atoms held, in a cell of 0.85 nm² by 22.5 Å, with a dipole correction. Its k-mesh is 2×2 shifted for structures and 3×3 shifted for energies, which are extrapolated from a Gaussian smearing of 0.2 eV. Each energy had a search for lower electronic states. rev-vdW-DF2's also tested for a magnet, and the other methods have spin only where it found one. Free molecules and solids were relaxed in rev-vdW-DF2 too, in cells and meshes of their own, and each method has one cutoff for them and the slab. Atoms count as bonded within 1.22 times the sum of their covalent radii plus 0.1 Å, and hollows of different stacking aren't told apart. Wavenumbers are with the slab held still, so by the reduced mass the stretch of a bond to one of its atoms is too low, by up to about half where that atom is much the lighter.", "search": "The learned potential PET-MAD relaxed 112 starts, which were made by docking it at random sites. It then tried 64 changes to the lowest. Another learned potential relaxed 144 more starts. DFT relaxed 3 of the proposed structures.", "known_errors": ["Against 9 binding energies of H, O and small molecules on Ru, Rh and Ir, derived from measurements, the mean absolute error was 0.33 eV (29% of the mean size) in rev-vdW-DF2, 0.49 (43%) in r²SCAN+rVV10, 0.33 (29%) in optB88-vdW and 0.29 (25%) in RPBE. In rev-vdW-DF2, all of them were too strong. RPBE's error is mostly that of NH₃ and two alkanes, which it binds too weakly or not at all. In rev-vdW-DF2, 7 differences between them of over 0.2 eV (0.61 on average) were 25% off, and 100% had the right sign. So rev-vdW-DF2 missed our pass mark (0.2 eV and 25%, with differences under 50% off and 85% right in sign). Trends between faces are barely tested. No measured case had a halogen, a precursor or a large ligand, or was on Mo or a compound.", "A random 75 early fragments were searched again, about three times as hard and from another seed. In rev-vdW-DF2 that found a state over 0.1 eV lower (3% of a mean formation energy) in 6 of them, by at most 0.8 eV. The larger ones among them had had about 50 to 65 starts on PET-MAD, where later ones have 112."], "formation_energy_eV": {"reaction": "4 CH4(g) → CH3C(CH)CH3* + 4.5 H2(g)", "rev-vdW-DF2": 2.7, "r²SCAN+rVV10": 2.97, "optB88-vdW": 2.74, "RPBE": 4.26, "range": "1.56 eV, 49% of their mean size (0.27 eV without RPBE)", "signs": "agree"}, "in_rev-vdW-DF2": {"bonded": "C to 3 Ni; H to 1 Ni; C to 1 Ni", "bonds_to_the_slab_Å": {"C1–Ni(s)": [1.9, 1.98, 2.0], "H2–Ni(s)": [1.72], "C3–Ni(s)": [2.15]}, "own_bonds_Å": {"C1–H2": 1.17, "C1–C3": 1.42, "C3–C4": 1.51, "C3–C8": 1.51}, "bader_charge_e": -0.33, "bader_charges_e": {"C1": -0.4, "C3": -0.05, "C4": 0.02, "C8": 0.02}, "work_function_eV": {"clean": 5.33, "with_it": 4.47}, "d_band_centre_of_the_bonded_atoms_when_clean_eV": -1.46, "moment_of_the_cell_μB": {"clean": 41.45, "with_it": 40.37}, "largest_move_of_a_slab_atom_Å": 0.15, "wavenumbers_cm-1": "85 108 136 204 212 242 257 353 411 458 551 701 812 912 944 1020 1026 1139 1274 1329 1340 1357 1386 1407 1423 1441 2240 2853 2905 2911 2973 2988 3002", "poses_and_their_eV_above_it_on_the_structures_mesh": [["C to 3 Ni; H to 1 Ni; C to 1 Ni", 0.0], ["C to 3 Ni; H to 1 Ni; C to 1 Ni", 0.06]], "structure_Å": "C1 0.00 0.00 1.39; H2 0.94 0.63 1.72; C3 -0.15 -1.13 2.24; C4 -1.49 -1.56 2.78; H5 -1.62 -1.13 3.79; H6 -1.55 -2.66 2.87; H7 -2.33 -1.20 2.16; C8 1.01 -1.58 3.10; H9 0.88 -1.20 4.13; H10 1.98 -1.23 2.71; H11 1.04 -2.68 3.16; Ni(s) 1.31 0.69 0.04; Ni(s) 0.05 -1.53 0.14; Ni(s) -1.20 0.69 0.09"}, "run_times": ["a search for a fragment's poses with the learned potential PET-MAD (75 atoms): 293 s on 16 vCPUs (AMD EPYC).", "relaxations with a learned potential, and not DFT (75 atoms): 22 s on one shared H100.", "rev-vdW-DF2 relaxation of a slab, 4 runs (64 to 75 atoms): 78 to 340 s each on 16 vCPUs (AMD EPYC).", "rev-vdW-DF2 single point on a slab, with a search for lower electronic states, 3 runs (64 to 75 atoms): 145 to 259 s each on 16 vCPUs (AMD EPYC, Intel Xeon).", "r²SCAN+rVV10 single point on a slab, with a search for lower electronic states, 2 runs (64 to 75 atoms): 399 to 550 s each on 16 vCPUs (AMD EPYC, Intel Xeon).", "optB88-vdW single point on a slab, with a search for lower electronic states, 2 runs (64 to 75 atoms): 158 to 244 s each on 16 vCPUs (AMD EPYC).", "RPBE single point on a slab, with a search for lower electronic states, 2 runs (64 to 75 atoms): 157 to 316 s each on 16 vCPUs (Intel Xeon).", "rev-vdW-DF2 force constants of an adsorbate by finite differences in the DFT code, 2 runs (75 atoms): 1,084 to 1,864 s each on 16 vCPUs (Intel Xeon)."]}